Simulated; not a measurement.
{"formula": "Mg2PN3", "space_group": "Cmc2_1", "property": "Pockels effect", "method": {"name": "r²SCAN perturbation theory for χ⁽²⁾, the Raman tensors, the Born charges and the vibrations at Γ, in a clamped cell at 0 K and at low optical frequency", "program": "The DFT code, with our own scripts for combining those by Veithen, Gonze and Ghosez's formula", "known_error": "In our tests on ten bulk crystals with gaps over 1.5 eV in r²SCAN, a main entry was typically 16% from the measured one and 0.6 to 1.3 times it, but three or four times off against films of AlN and GaN, and other entries were rougher."}, "notes": ["r is in Voigt's notation, with x, y and z along a, b and c. Symmetry gives the entries that aren't listed, and all change sign in the inverted crystal.", "Each largest value is over all polarisations of the light and directions of the field. The field's sense, which isn't given, is the one that makes r positive, and its parts' signs follow that.", "A field E changes the refractive index n by −n³rE/2.", "The remaining notes are on the crystal's structure and ground state.", "The gap in r²SCAN is typically 20 to 30% too narrow, by our tests."], "structure": {"cell": {"a": 9.724, "b": 5.653, "c": 4.707}, "sites": [["Mg", "8b", 0.1633, 0.1662, 0], ["P", "4a", 0, 0.338, 0.4778], ["N", "4a", 0, 0.3901, 0.1233], ["N", "8b", 0.1405, 0.1969, 0.5496]], "relaxed_in": "r²SCAN", "starting_structure": "a calculated one from the Materials Project"}, "values": {"largest_r_pm_per_V": 1.38, "largest_n3r_pm_per_V": 11.2, "largest_n3r_over_the_permittivity_along_the_field_pm_per_V": 0.87, "of_the_largest_r": {"light_polarised": "along c", "field": "along c", "electrons_part_pm_per_V": -0.06, "ions_part_pm_per_V": 1.44, "clamped_permittivity_along_the_field": 12.9, "vibrations_that_give_most": [{"frequency_cm-1": 275, "part_pm_per_V": 1.12, "kinetic_energy": "60% on Mg, 24% on N and 17% on P"}, {"frequency_cm-1": 661, "part_pm_per_V": 0.4, "kinetic_energy": "66% on N and 34% on P"}]}, "r_pm_per_V": {"r33": -1.38, "r13": 0.21, "r42": -0.21, "r23": 0.11, "r51": 0.04}, "electrons_parts_pm_per_V": {"r33": 0.06, "r13": -0.23, "r42": -0.33, "r23": -0.34, "r51": -0.23}, "ions_parts_pm_per_V": {"r33": -1.44, "r13": 0.44, "r42": 0.12, "r23": 0.45, "r51": 0.26}, "refractive_indices_for_light_polarised": {"along a": 1.986, "along b": 1.982, "along c": 2.01}}, "ground_state": {"method": "r²SCAN", "program": "dft", "energy_above_hull_meV_per_atom": 0, "magnetic_order": "none"}, "notes_on_the_results": {"notes": ["The electrons' response keeps r²SCAN's own gap, which is about 4.3 eV on its k-mesh, though a mesh can miss the band edges. The cell is clamped, as above its acoustic resonances, so the part that a piezoelectric strain adds is left out.", "The product n³r is largest for about the same light and field as r.", "The ratio of n³r to the clamped permittivity along the field is largest for about the same light and field as r."]}, "run_times": {"this_property": ["r²SCAN DFPT Raman tensors and χ⁽²⁾ with their ground state (12 atoms, 36 k-points, 6×6×6 k-mesh for the field's response in a reduced basis): 7.3 min on 16 vCPUs (AMD EPYC).", "r²SCAN DFPT Γ-point phonons, permittivity and Born charges with their ground state (12 atoms, 72 k-points, 288-point k-mesh for the field's response in a reduced basis): 3.3 min on 16 vCPUs (AMD EPYC).", "Together these used 2.8 vCPU-hours."]}}